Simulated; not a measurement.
{"formula": "CdSnAs2", "space_group": "I-42d", "property": "a U for most anions' p and metals' d shells, and the gap", "method": {"name": "ACBN0, starting from the crystal as relaxed in HSE06", "program": "Octopus 16.4; Quantum ESPRESSO 7.5", "run_in": "PBEsol+U by ACBN0", "as_run": ["Octopus calculated a U, less its J, for each shell below, from its own orbitals and occupations by ACBN0, self-consistently in PBEsol, without spin or spin–orbit coupling and with no atom moved."], "by_quantity": ["band gap: PBEsol with ACBN0's U's"], "in_general": "ACBN0 gives most anions' p shells and most metals' filled or filling d shells a U, from their Hartree–Fock energy, self-consistently in PBEsol without spin–orbit coupling. Its orbitals aren't orthogonalised, which can change gaps by 1 eV. A magnet starts from its ground state's order, and its orbitals' states aren't searched. On 67 crystals, four magnetic, our tests missed measured gaps by 0.5 eV on average, and by up to 2.4. Octopus calculates the U's and the bands, and Quantum ESPRESSO checks the gap with the same U's. Our own scripts read the gaps from them."}, "notes": ["Octopus calculated a U, less its J, for each shell below, from its own orbitals and occupations by ACBN0, self-consistently in PBEsol, without spin or spin–orbit coupling and with no atom moved.", "Hubbard U: Cd 4d 14.58, Sn 4d 17.08 and As 4p 3.24 eV. No other shell gets one. A state counts towards a U by its share on that shell, so the U is smaller, often by half, where the shell's band mixes with another.", "The band edges were sought on the k-mesh, and at the ground state's own edges and nearest valleys."], "structure": {"cell": {"a": 6.145, "c": 12.025}, "sites": [["Cd", "4a", 0, 0, 0], ["Sn", "4b", 0, 0, 0.5], ["As", "8d", 0.2558, 0.25, 0.125]], "relaxed_in": "HSE06", "starting_structure": "a calculated one from the Materials Project"}, "values": {"band_gap_by_ACBN0_in_eV": 0.08, "mean_U_of_the_most_electronegative_anion's_p_shell_by_ACBN0_in_eV": 3.2}, "notes_on_the_results": {"notes": ["Band gap: those U's give 0.08 eV (Quantum ESPRESSO, which checks it, gives 0.10 eV). It is direct. In plain PBEsol, on the same structure, there is no gap."]}, "run_times": {"this_calculation": ["Octopus, PBEsol ACBN0 self-consistent DFT+U ground state with a second run without U (8 atoms, 32 k-points, 44×36×44 real-space grid): 18 min on 16 vCPUs (AMD EPYC)."]}}